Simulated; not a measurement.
{"formula": "Sc2FePtC", "space_group": "P4/mmm", "property": "plasma frequency and Fermi velocity", "method": {"name": "r²SCAN", "program": "The DFT code and BoltzTraP2 26.3.1", "known_error": "In our tests on 28 metals, its plasma frequencies missed the measured ones by 13% in the median and were mostly too high, most of all in the magnets Fe and FeSn, at 1.7 and 2.6 times the measured."}, "notes": ["BoltzTraP2 interpolated the bands from 330 irreducible k-points. The sums over the Fermi surface are at 300 K, without spin–orbit coupling. The plasma frequency is Drude's, unscreened. All electrons are taken to have one mean free path λ, which isn't calculated. Correlations that make electrons heavier are left out.", "These are the figures of the magnetic order that is given, and can change much with that order.", "The remaining notes are on the crystal's structure and ground state.", "r²SCAN puts the magnetic metals Cr, Fe and Co too low in energy beside many of their compounds, so one that has been made can seem unstable, most of all where that element is among its competing phases.", "r²SCAN can give a metal moments that are too large, or that the real one lacks, and can choose the wrong order."], "structure": {"cell": {"a": 4.542, "c": 3.643}, "sites": [["Sc", "2e", 0, 0.5, 0.5], ["Fe", "1a", 0, 0, 0], ["Pt", "1c", 0.5, 0.5, 0], ["C", "1b", 0, 0, 0.5]], "relaxed_in": "r²SCAN", "starting_structure": "a calculated one from the Alexandria database"}, "values": {"plasma_frequency_eV": 3.96, "rms_fermi_velocity_1e5_m_per_s": 3.77, "resistivity_times_mean_free_path_1e-16_ohm_m2": 13.2, "lowest_plasma_frequency_eV": 3.43, "highest_plasma_frequency_eV": 4.85, "resistivity_times_mean_free_path_along_best_axis_1e-16_ohm_m2": 10.2, "resistivity_times_mean_free_path_along_worst_axis_1e-16_ohm_m2": 15.6}, "ground_state": {"method": "r²SCAN", "program": "dft", "energy_above_hull_meV_per_atom": 55, "magnetic_order": "antiferromagnetic"}, "notes_on_the_results": {"notes": ["The plasma frequency is 3.43 eV in the ab plane and 4.85 along c, with a root mean square of 3.96. On their own k-mesh, these sums have 0.63 states per eV and atom at the Fermi level.", "The resistivity times λ is 15.6 × 10⁻¹⁶ Ω m² in the ab plane and 10.2 along c, with a harmonic mean of 13.2."]}, "run_times": {"this_property": ["r²SCAN single point with band energies, 5 runs (10 atoms, 640 k-points, spin-polarised): from 13 s (bands at 63 k-points) to 31 s (bands at 320 k-points) on 16 vCPUs (AMD EPYC), summing to 1.8 min.", "BoltzTraP2, band interpolation and Boltzmann transport, 3 runs (10 atoms, 14 bands): from 6 s (63 irreducible k-points) to 9 s (330 irreducible k-points) on 4 vCPUs (AMD EPYC), summing to 23 s.", "Together these used 30 vCPU-minutes."]}}